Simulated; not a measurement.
{"material": "amorphous SiO₂/largely crystalline HfO₂ with an oxide layer of 75% La and 25% Rb", "family": "dipole layers between amorphous silica and largely crystalline hafnia", "design": {"dopant": "Rb", "codopant": "La", "share": 75}, "added_cations_1e14_per_cm2": {"La": 5.44, "Rb": 1.81}, "method": "Learned potentials made this structure. NEP89 quenched the two films, and PET-MAD relaxed them, and then, with every mass set to 25 u, melted the middle of the stack at 5000 K, held it at 3200 K for 4.5 ps, cooled it to 1400 K in 9 ps and then to 100 K, and relaxed it. r²SCAN at 500 eV (PAW, Γ point, dipole correction) then relaxed it for up to 12 steps, towards 0.12 eV/Å. Atoms tagged 0 stayed where the potentials put them, and those tagged 2 moved as one body. The undoped stacks' and crystalline oxides' values were calculated beforehand in the DFT code, with the same PAW files. A threshold shift is the vacuum step of a blank, which is the same stack with a layer of HfO₂, less this stack's.", "check_against_measurements": "This method missed its check: for six elements, differences between mean shifts were 0.32 V off, where 0.25 was allowed and predicting no change gives 0.44. That supports a large change's direction, and not its size. The other quantities are unchecked. No measured shift was compared for Rb.", "limits": "There is no silicon channel, gate metal or fixed charge, and the layer was put at the interface by hand. The potentials have no explicit long-range electrostatics. PET-MAD's energies favour large dipoles more than r²SCAN's do, so it probably exaggerates differences between layers. The slab's free faces can set its gap. The melt's height is fixed by an assumed volume for each oxide, which the added thickness mostly repeats.", "note": "This is one small glass. Its step scatters from glass to glass by 0.6 to 1.2 V, depending on the layer, so only the mean of many is a prediction. A state's shares are as the DFT code divides it among the atoms, and another division would give other shares.", "zero_of_the_shifts": "The blank only adds HfO₂ to HfO₂, which should shift nothing, yet its vacuum step lies 0.26 ± 0.05 V from that of the stack with no layer, for an unknown cause. So the zero of these shifts is unsure by about that much, and those from the blank were mostly more negative than the measured ones.", "threshold_shift_of_all_cells_V": {"mean": -1.153, "standard_error": 0.085, "cells": 126, "mean_from_the_stack_with_no_layer": -0.885}, "r2SCAN": {"vacuum_step_hafnia_less_silica_eV": 0.108, "slab_gap_eV": 4.051, "highest_filled_state_shares": {"O": 0.94, "Si": 0.0, "Hf": 0.06, "La": 0.0, "Rb": 0.0}, "lowest_empty_state_shares": {"O": 0.65, "Si": 0.13, "Hf": 0.14, "La": 0.04, "Rb": 0.03}, "threshold_shift_V": -1.199, "largest_force_left_eV_per_angstrom": 0.077, "dopants": {"La": {"effective_coordination_number": 5.14, "oxygen_bond_angstrom": 2.42, "share_of_its_oxygens_on_Si": 0.31, "share_of_its_oxygens_on_Hf": 0.69}, "Rb": {"effective_coordination_number": 6.36, "oxygen_bond_angstrom": 2.954, "share_of_its_oxygens_on_Si": 0.86, "share_of_its_oxygens_on_Hf": 0.14}}, "Si_O_Si_bridges": 44, "oxygens_on_one_Si": 8, "O_O_bonds": 0}, "structure_from_the_learned_potentials": {"cell_angstrom": [10.5, 10.5, 30.0], "elements": "O O O Si O O Si Si O O O O O O Si O O Si Si O O O Si O O Si Si Si Si O O O Si Si O O O O O O O O O Si O Si O O O O O O Si Si Si O Si O Si O Si O O Si O Si Si O O O O O O O Hf Hf O O O Hf O O O Hf O Hf Hf O O O O Hf O Hf O O Hf O Hf O Hf O O Hf O Hf O O O O O O Hf O O O O Hf Hf Hf O O O O O Hf O Hf O O O Hf Hf Hf O O Hf O Hf O O O O O O La O Rb O O O La Rb O La O O O La O La La", "tags": "010101000100110001111001111100000010100001110011001100111000000011110011212111122111122221111111211112222122122221112211222111121211211221221121111111111111111111", "positions_angstrom": [[1.491, 1.993, 9.083], [2.186, 4.56, 10.322], [9.067, 2.102, 5.577], [4.96, 9.282, 11.956], [9.126, 8.83, 7.734], [0.739, 6.339, 11.751], [10.117, 4.784, 8.458], [3.852, 3.66, 6.746], [1.049, 8.034, 7.801], [4.849, 8.46, 10.539], [8.272, 7.332, 5.734], [5.706, 0.946, 8.304], [7.419, 2.218, 9.951], [0.32, 10.107, 9.33], [5.2, 6.271, 7.36], [8.322, 10.027, 5.539], [3.523, 3.583, 8.306], [0.718, 0.954, 10.108], [2.207, 5.955, 11.183], [3.136, 5.91, 12.487], [9.294, 9.321, 12.119], [2.605, 4.09, 5.834], [10.39, 8.672, 8.737], [1.781, 0.541, 11.292], [8.682, 6.186, 11.968], [8.459, 2.174, 11.239], [7.905, 9.952, 11.716], [8.194, 4.919, 12.948], [1.323, 4.971, 6.208], [8.034, 4.657, 5.931], [4.728, 7.453, 6.355], [4.507, 6.543, 8.808], [7.152, 0.854, 9.055], [3.943, 8.838, 6.65], [2.544, 7.245, 10.225], [4.949, 4.838, 6.656], [9.919, 4.951, 10.028], [9.481, 3.463, 7.755], [6.614, 1.457, 5.858], [8.233, 0.871, 7.836], [0.058, 4.29, 5.468], [7.483, 10.135, 10.085], [2.035, 10.029, 15.617], [3.825, 7.862, 9.467], [1.112, 4.947, 7.836], [1.286, 8.006, 6.189], [9.942, 1.746, 10.725], [3.518, 2.448, 10.716], [4.82, 10.1, 6.224], [6.773, 6.34, 7.622], [8.359, 3.573, 11.995], [9.931, 7.644, 9.92], [9.26, 3.594, 6.137], [5.319, 1.043, 6.714], [2.604, 3.16, 9.573], [4.51, 0.298, 11.59], [3.204, 1.25, 11.808], [9.29, 6.03, 7.819], [9.034, 8.709, 6.11], [0.013, 8.662, 5.46], [8.076, 6.075, 6.738], [2.578, 8.879, 5.8], [1.52, 6.485, 5.711], [8.101, 0.973, 6.213], [6.57, 9.225, 12.363], [2.539, 5.85, 14.112], [9.875, 6.357, 10.9], [1.384, 6.992, 14.428], [3.565, 8.89, 8.229], [4.25, 2.17, 6.318], [3.072, 1.657, 13.318], [7.875, 1.035, 12.239], [6.86, 5.372, 23.833], [7.316, 9.165, 18.045], [4.148, 5.61, 23.933], [3.378, 9.195, 16.763], [1.76, 2.193, 17.896], [9.499, 0.092, 19.318], [9.895, 5.629, 18.511], [4.265, 1.707, 23.972], [8.172, 0.258, 23.975], [3.862, 6.143, 14.971], [7.11, 4.168, 20.593], [5.867, 10.424, 18.762], [1.916, 5.4, 18.527], [6.93, 7.3, 23.146], [1.366, 3.566, 22.364], [5.227, 7.322, 24.366], [10.446, 3.49, 23.952], [9.49, 2.286, 17.73], [7.428, 6.818, 16.112], [6.373, 7.326, 17.698], [4.444, 0.39, 20.158], [9.27, 3.093, 15.805], [8.202, 1.512, 21.632], [2.099, 3.405, 20.384], [9.523, 9.08, 23.768], [3.179, 9.331, 21.945], [0.529, 3.793, 18.453], [2.171, 8.549, 18.255], [8.601, 8.805, 19.79], [7.989, 8.058, 24.54], [8.275, 6.183, 22.002], [9.138, 5.109, 23.527], [5.655, 1.956, 22.54], [3.025, 1.8, 19.388], [2.679, 2.116, 22.891], [4.858, 5.397, 22.118], [4.442, 2.92, 16.206], [2.294, 5.022, 23.37], [2.943, 10.499, 24.132], [8.447, 9.013, 22.058], [6.35, 3.878, 22.385], [7.32, 3.28, 16.165], [6.769, 1.755, 18.484], [0.233, 4.245, 16.484], [10.222, 6.769, 24.012], [4.138, 8.936, 23.602], [0.825, 7.089, 19.041], [5.783, 3.428, 17.444], [4.596, 3.657, 24.447], [5.456, 0.017, 24.093], [7.983, 3.297, 23.431], [7.053, 10.232, 20.344], [4.481, 3.152, 19.112], [3.256, 9.141, 20.015], [9.063, 4.704, 14.295], [9.35, 1.802, 23.309], [9.982, 8.248, 18.033], [0.17, 0.352, 23.92], [10.03, 7.392, 20.519], [8.502, 1.785, 19.624], [6.792, 0.117, 22.467], [8.735, 5.448, 20.215], [10.29, 1.542, 15.189], [2.841, 7.35, 23.828], [1.652, 0.22, 22.399], [2.281, 7.197, 20.645], [1.258, 6.827, 22.621], [5.763, 8.771, 22.199], [0.336, 1.819, 21.892], [0.058, 5.145, 21.89], [0.8, 8.796, 22.735], [1.978, 4.366, 14.27], [4.85, 8.402, 18.987], [5.704, 7.112, 14.285], [4.172, 8.63, 13.159], [5.824, 2.486, 13.851], [5.523, 5.428, 17.963], [5.094, 8.308, 16.309], [7.561, 6.95, 19.406], [0.782, 9.142, 13.607], [5.756, 4.593, 10.527], [9.92, 8.846, 15.259], [3.9, 5.301, 19.732], [1.902, 0.227, 20.253], [6.637, 5.182, 13.183], [3.988, 0.293, 17.695], [10.419, 10.414, 17.021], [9.594, 3.513, 19.931], [2.289, 2.497, 15.382], [9.751, 6.652, 15.938]]}, "structure_after_r2SCAN": {"cell_angstrom": [10.5, 10.5, 30.0], "elements": "O O O Si O O Si Si O O O O O O Si O O Si Si O O O Si O O Si Si Si Si O O O Si Si O O O O O O O O O Si O Si O O O O O O Si Si Si O Si O Si O Si O O Si O Si Si O O O O O O O Hf Hf O O O Hf O O O Hf O Hf Hf O O O O Hf O Hf O O Hf O Hf O Hf O O Hf O Hf O O O O O O Hf O O O O Hf Hf Hf O O O O O Hf O Hf O O O Hf Hf Hf O O Hf O Hf O O O O O O La O Rb O O O La Rb O La O O O La O La La", "tags": "010101000100110001111001111100000010100001110011001100111000000011110011212111122111122221111111211112222122122221112211222111121211211221221121111111111111111111", "positions_angstrom": [[1.491, 1.993, 9.083], [2.185, 4.579, 10.298], [9.067, 2.102, 5.577], [4.948, 9.298, 11.918], [9.126, 8.83, 7.734], [0.72, 6.334, 11.721], [10.117, 4.784, 8.458], [3.852, 3.66, 6.746], [1.049, 8.034, 7.801], [4.855, 8.428, 10.53], [8.272, 7.332, 5.734], [5.706, 0.946, 8.304], [7.428, 2.216, 9.934], [0.326, 10.11, 9.313], [5.2, 6.271, 7.36], [8.322, 10.027, 5.539], [3.523, 3.583, 8.306], [0.721, 0.952, 10.102], [2.192, 5.976, 11.159], [3.137, 5.984, 12.449], [9.28, 9.292, 12.033], [2.605, 4.09, 5.834], [10.39, 8.672, 8.737], [1.796, 0.533, 11.265], [8.622, 6.19, 11.886], [8.464, 2.164, 11.225], [7.887, 9.934, 11.683], [8.123, 4.933, 12.872], [1.323, 4.971, 6.208], [8.034, 4.657, 5.931], [4.728, 7.453, 6.355], [4.507, 6.543, 8.808], [7.152, 0.854, 9.055], [3.943, 8.838, 6.65], [2.509, 7.26, 10.182], [4.949, 4.838, 6.656], [9.92, 4.941, 10.019], [9.481, 3.463, 7.755], [6.614, 1.457, 5.858], [8.233, 0.871, 7.836], [0.058, 4.29, 5.468], [7.464, 10.119, 10.055], [1.966, 10.13, 15.451], [3.819, 7.858, 9.465], [1.112, 4.947, 7.836], [1.286, 8.006, 6.189], [9.949, 1.742, 10.714], [3.514, 2.461, 10.695], [4.82, 10.1, 6.224], [6.773, 6.34, 7.622], [8.357, 3.566, 11.964], [9.933, 7.634, 9.896], [9.26, 3.594, 6.137], [5.319, 1.043, 6.714], [2.591, 3.169, 9.57], [4.533, 0.302, 11.467], [3.233, 1.237, 11.759], [9.29, 6.03, 7.819], [9.034, 8.709, 6.11], [0.013, 8.662, 5.46], [8.076, 6.075, 6.738], [2.578, 8.879, 5.8], [1.52, 6.485, 5.711], [8.101, 0.973, 6.213], [6.548, 9.227, 12.337], [2.424, 5.839, 14.038], [9.858, 6.356, 10.879], [1.305, 7.007, 14.342], [3.565, 8.89, 8.229], [4.25, 2.17, 6.318], [3.143, 1.627, 13.269], [7.877, 1.014, 12.204], [6.727, 5.429, 23.621], [7.213, 9.255, 17.834], [4.015, 5.666, 23.721], [3.294, 9.261, 16.59], [1.672, 2.237, 17.703], [9.384, 0.169, 19.183], [9.81, 5.699, 18.317], [4.132, 1.763, 23.76], [8.039, 0.314, 23.763], [3.71, 6.066, 14.973], [6.996, 4.223, 20.38], [5.781, 10.51, 18.567], [1.822, 5.487, 18.34], [6.797, 7.356, 22.934], [1.233, 3.622, 22.152], [5.094, 7.379, 24.154], [10.313, 3.546, 23.74], [9.409, 2.323, 17.562], [7.306, 6.888, 15.924], [6.267, 7.421, 17.527], [4.344, 0.46, 19.966], [9.21, 3.136, 15.676], [8.056, 1.574, 21.424], [1.965, 3.467, 20.158], [9.39, 9.136, 23.556], [3.048, 9.397, 21.737], [0.469, 3.864, 18.296], [2.05, 8.634, 18.053], [8.495, 8.875, 19.616], [7.856, 8.114, 24.327], [8.142, 6.239, 21.79], [9.005, 5.166, 23.314], [5.522, 2.013, 22.327], [2.938, 1.871, 19.2], [2.546, 2.172, 22.679], [4.725, 5.453, 21.906], [4.387, 2.984, 16.04], [2.161, 5.078, 23.158], [2.81, 10.555, 23.92], [8.314, 9.07, 21.846], [6.217, 3.934, 22.172], [7.255, 3.374, 16.038], [6.668, 1.831, 18.302], [0.202, 4.271, 16.318], [10.088, 6.826, 23.8], [4.005, 8.993, 23.39], [0.726, 7.17, 18.872], [5.698, 3.516, 17.294], [4.462, 3.713, 24.235], [5.323, 0.074, 23.88], [7.85, 3.353, 23.219], [6.922, 10.263, 20.146], [4.385, 3.231, 18.936], [3.15, 9.222, 19.817], [8.989, 4.786, 14.213], [9.216, 1.858, 23.097], [9.859, 8.334, 17.902], [0.037, 0.408, 23.708], [9.937, 7.448, 20.356], [8.402, 1.876, 19.44], [6.659, 0.173, 22.255], [8.626, 5.511, 20.019], [10.194, 1.592, 15.011], [2.708, 7.406, 23.616], [1.519, 0.276, 22.187], [2.179, 7.26, 20.448], [1.125, 6.884, 22.409], [5.63, 8.827, 21.987], [0.199, 1.876, 21.674], [-0.083, 5.195, 21.67], [0.667, 8.852, 22.523], [1.839, 4.361, 14.015], [4.73, 8.457, 18.766], [5.533, 7.026, 14.194], [4.096, 8.703, 13.103], [5.854, 2.319, 13.836], [5.44, 5.515, 17.786], [4.996, 8.375, 16.105], [7.478, 7.026, 19.195], [0.763, 9.181, 13.538], [5.697, 4.515, 10.508], [9.875, 8.902, 15.16], [3.803, 5.406, 19.537], [1.799, 0.296, 20.031], [6.554, 5.152, 13.045], [3.894, 0.358, 17.515], [10.352, 10.488, 16.914], [9.498, 3.589, 19.733], [2.218, 2.546, 15.247], [9.632, 6.71, 15.834]]}, "run_times": ["melt and quench of 2 cells with the learned potential PET-MAD, 64 runs (162 atoms): 1,971 to 5,144 s each on 4 vCPUs (AMD EPYC, Intel Xeon).", "r²SCAN relaxation, 126 runs (162 atoms): 99 to 1,410 s each on 16 vCPUs (AMD EPYC, Intel Xeon).", "HSE06 single point, 4 runs (162 atoms): 381 to 1,614 s each on 16 vCPUs (AMD EPYC, Intel Xeon)."]}